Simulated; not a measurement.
{"material": "amorphous SiO₂/largely crystalline HfO₂ with an oxide layer of 50% Sr and 50% Zr, at 10.9×10¹⁴ cations/cm²", "family": "thinner and thicker dipole layers between amorphous silica and largely crystalline hafnia", "design": {"dopant": "Zr", "codopant": "Sr", "share": 50, "cations": 12}, "added_cations_1e14_per_cm2": {"Sr": 5.44, "Zr": 5.44}, "method": "Learned potentials made this structure. NEP89 quenched the two films, and PET-MAD relaxed them, and then, with every mass set to 25 u, melted the middle of the stack at 5000 K, held it at 3200 K for 4.5 ps, cooled it to 1400 K in 9 ps and then to 100 K, and relaxed it. r²SCAN at 500 eV (PAW, Γ point, dipole correction) then relaxed it for up to 12 steps, towards 0.12 eV/Å. Atoms tagged 0 stayed where the potentials put them, and those tagged 2 moved as one body. The undoped stacks' and crystalline oxides' values were calculated beforehand in the DFT code, with the same PAW files. A threshold shift is the vacuum step of a blank, which is the same stack with a layer of HfO₂, less this stack's. The blank's layer has as many cations as this one. What HSE06 adds to the blank is taken from a blank with eight. No cell was tested for whether bonds still join the silica to the hafnia.", "check_against_measurements": "At this dose the method failed its check. With La, Al and Y, mean shifts from the blank were 0.37 V off, where predicting no shift gives 0.29, though the three came out in the measured order. From the stack with no layer, which wasn't the check's zero, they were 0.20 V off. The measured values were interpolated or scaled from other doses, and the other elements and quantities are unchecked at this one. Measured with Sr alone, in other stacks: the most negative of five caps of unknown dose (Kirsch et al., Applied Physics Letters, 2008), whose shifts were 0.25 to 0.6 V in size (Sivasubramani et al., VLSI Symposium 2007). No measured shift was compared for Zr.", "limits": "There is no silicon channel, gate metal or fixed charge, and the layer was put at the interface by hand. The potentials have no explicit long-range electrostatics. PET-MAD's energies favour large dipoles more than r²SCAN's do, so it probably exaggerates differences between layers. The slab's free faces can set its gap. The melt's height is fixed by an assumed volume for each oxide, which the added thickness mostly repeats.", "note": "This is one small glass. Its step scatters from glass to glass by 0.6 to 1.2 V, depending on the layer, so only the mean of many is a prediction. A state's shares are as the DFT code divides it among the atoms, and another division would give other shares.", "zero_of_the_shifts": "The blank only adds HfO₂ to HfO₂, which should shift nothing, yet its vacuum step lies 0.41 ± 0.05 V from that of the stack with no layer, for an unknown cause. So the zero of these shifts is unsure by about that much, and those from the blank were mostly more negative than the measured ones.", "threshold_shift_of_all_cells_V": {"mean": -0.906, "standard_error": 0.074, "cells": 127, "mean_from_the_stack_with_no_layer": -0.501}, "r2SCAN": {"vacuum_step_hafnia_less_silica_eV": -0.938, "slab_gap_eV": 4.043, "highest_filled_state_shares": {"O": 0.93, "Si": 0.01, "Hf": 0.02, "Sr": 0.01, "Zr": 0.04}, "lowest_empty_state_shares": {"O": 0.4, "Si": 0.0, "Hf": 0.59, "Sr": 0.0, "Zr": 0.01}, "threshold_shift_V": -0.817, "largest_force_left_eV_per_angstrom": 0.095, "dopants": {"Sr": {"effective_coordination_number": 5.1, "oxygen_bond_angstrom": 2.519, "share_of_its_oxygens_on_Si": 0.38, "share_of_its_oxygens_on_Hf": 0.38}, "Zr": {"effective_coordination_number": 4.55, "oxygen_bond_angstrom": 2.071, "share_of_its_oxygens_on_Si": 0.22, "share_of_its_oxygens_on_Hf": 0.59}}, "Si_O_Si_bridges": 42, "oxygens_on_one_Si": 12, "O_O_bonds": 0}, "structure_from_the_learned_potentials": {"cell_angstrom": [10.5, 10.5, 31.0], "elements": "O Si O Si O O O O O O Si O Si O O O O Si O Si O O O Si O O Si O O O O Si Si Si O O Si O Si O O O O O O O Si Si Si O Si O Si Si O Si O O O O Si O Si Si O O O O O O Si O O Hf O O Hf Hf Hf Hf O Hf O O Hf O Hf Hf Hf Hf O Hf O O O Hf O O Hf Hf O O O O O O O O O O O Hf Hf O O O O O Hf O Hf Hf O Hf Hf O O O Hf O O O O O O O Hf O O O O O O O O O O O Sr O O O Zr Sr O Sr O O Zr Zr O O O Sr Zr O O Zr O Sr O Sr O Zr", "tags": "011100111010010010100100011001100000111000110001110100000111101111111011211212222112122221111221122112222122121211212221211211122221121111121211111111111111111111111111111111", "positions_angstrom": [[3.092, 1.121, 7.86], [0.656, 9.45, 10.825], [5.355, 5.96, 10.03], [6.3, 10.386, 10.773], [2.183, 6.984, 6.068], [3.866, 6.94, 8.109], [1.942, 2.44, 9.674], [10.177, 8.555, 9.828], [5.456, 2.519, 13.509], [9.058, 6.115, 8.778], [4.648, 3.686, 12.811], [5.565, 9.463, 7.701], [1.804, 0.98, 8.825], [10.359, 6.284, 10.912], [3.583, 2.873, 6.046], [0.832, 9.074, 6.707], [8.767, 2.014, 10.87], [8.568, 6.41, 7.267], [1.715, 10.289, 9.888], [7.041, 9.083, 8.263], [3.903, 4.361, 8.343], [9.316, 7.507, 13.153], [1.005, 6.893, 8.38], [4.42, 4.039, 6.828], [9.868, 6.897, 6.378], [6.348, 6.53, 15.518], [8.855, 0.823, 12.032], [9.535, 0.22, 5.699], [8.294, 2.97, 8.328], [8.996, 1.411, 13.498], [6.5, 1.3, 9.886], [8.001, 0.454, 6.232], [0.483, 0.132, 6.434], [3.167, 1.306, 6.254], [6.786, 10.088, 5.494], [8.024, 4.979, 6.645], [0.553, 4.413, 13.075], [2.812, 6.755, 15.215], [6.465, 5.248, 10.974], [7.524, 7.674, 7.509], [7.779, 2.079, 6.053], [0.487, 0.898, 7.88], [6.9, 9.125, 9.859], [7.651, 6.297, 11.461], [7.997, 10.326, 7.761], [5.934, 3.531, 7.035], [3.774, 6.914, 6.465], [7.65, 2.489, 9.795], [2.428, 3.624, 10.696], [1.575, 8.664, 11.865], [7.532, 3.424, 6.977], [1.393, 5.828, 13.346], [3.947, 5.738, 9.216], [5.308, 9.598, 6.104], [4.627, 8.132, 5.753], [0.841, 7.464, 6.856], [4.285, 0.281, 5.687], [7.436, 10.471, 11.968], [3.811, 3.215, 11.483], [1.23, 3.704, 11.794], [6.78, 3.294, 17.202], [4.343, 5.45, 6.0], [10.294, 6.968, 9.466], [2.996, 6.063, 13.785], [7.032, 3.905, 10.323], [0.278, 3.476, 14.312], [2.739, 5.22, 10.231], [3.653, 4.582, 13.748], [2.021, 9.528, 14.3], [1.712, 0.873, 5.622], [9.21, 6.343, 12.053], [4.858, 9.984, 11.362], [3.833, 3.079, 23.5], [6.755, 8.332, 20.018], [0.398, 6.864, 16.137], [9.034, 8.326, 25.454], [1.454, 8.293, 20.242], [10.331, 3.075, 25.082], [2.419, 8.327, 23.981], [5.083, 3.075, 25.084], [6.554, 10.075, 23.692], [6.891, 1.172, 19.95], [5.386, 3.228, 16.355], [9.083, 6.574, 23.496], [9.381, 10.052, 21.417], [9.034, 1.328, 25.454], [10.33, 6.574, 25.082], [10.332, 10.074, 25.083], [7.668, 1.325, 23.978], [2.383, 6.707, 17.195], [2.758, 8.363, 21.837], [3.914, 3.043, 21.387], [7.946, 4.903, 21.893], [9.083, 10.074, 23.497], [3.785, 8.328, 25.458], [6.882, 4.984, 20.121], [2.916, 10.039, 19.83], [3.784, 4.832, 25.458], [2.418, 4.828, 23.982], [4.149, 6.566, 21.312], [5.241, 8.312, 21.559], [0.975, 4.825, 25.504], [3.784, 1.328, 25.457], [9.034, 4.827, 25.455], [1.306, 6.577, 23.693], [8.111, 6.588, 19.909], [9.084, 3.075, 23.496], [6.227, 8.324, 25.502], [10.456, 1.333, 21.537], [6.556, 3.075, 23.693], [6.699, 4.699, 18.088], [5.082, 10.074, 25.083], [1.357, 1.292, 19.939], [7.955, 8.362, 21.798], [6.226, 1.325, 25.505], [6.999, 8.073, 18.004], [1.305, 3.075, 23.695], [1.305, 10.077, 23.694], [7.669, 4.825, 23.979], [7.941, 1.223, 21.808], [2.418, 1.326, 23.983], [9.395, 6.6, 21.447], [0.298, 9.98, 19.911], [7.668, 8.326, 23.979], [4.226, 10.088, 21.371], [0.291, 3.064, 19.749], [5.25, 1.545, 21.19], [3.833, 10.076, 23.499], [5.082, 6.574, 25.082], [6.554, 6.575, 23.692], [3.834, 6.578, 23.498], [5.554, 6.613, 19.742], [5.202, 4.628, 21.23], [0.976, 8.326, 25.506], [7.836, 3.12, 20.053], [2.686, 1.327, 21.752], [9.359, 3.058, 21.385], [2.691, 4.79, 21.778], [2.975, 3.009, 19.559], [0.976, 1.324, 25.506], [0.257, 6.658, 19.863], [6.226, 4.824, 25.504], [5.594, 10.042, 19.781], [4.02, 1.016, 17.097], [10.155, 10.442, 11.63], [1.482, 0.785, 17.98], [8.086, 3.308, 16.255], [4.032, 8.109, 17.351], [7.793, 3.45, 13.881], [2.798, 6.631, 19.86], [9.477, 4.898, 12.758], [2.089, 2.992, 16.187], [1.394, 4.884, 20.043], [0.664, 1.099, 14.944], [0.014, 8.314, 21.753], [9.515, 8.573, 17.658], [4.93, 9.479, 14.115], [10.442, 4.807, 21.564], [0.478, 8.091, 14.5], [3.501, 9.161, 12.853], [3.824, 7.143, 12.873], [8.159, 10.045, 19.743], [1.552, 8.397, 18.096], [5.625, 0.927, 15.333], [3.501, 3.252, 17.335], [1.528, 5.041, 18.047], [9.977, 9.409, 15.426], [3.058, 9.975, 17.794], [3.982, 5.354, 17.378], [10.406, 4.278, 16.54], [5.815, 4.832, 12.404], [6.517, 7.738, 13.574], [6.724, 1.9, 18.086], [5.651, 6.697, 17.261]]}, "structure_after_r2SCAN": {"cell_angstrom": [10.5, 10.5, 31.0], "elements": "O Si O Si O O O O O O Si O Si O O O O Si O Si O O O Si O O Si O O O O Si Si Si O O Si O Si O O O O O O O Si Si Si O Si O Si Si O Si O O O O Si O Si Si O O O O O O Si O O Hf O O Hf Hf Hf Hf O Hf O O Hf O Hf Hf Hf Hf O Hf O O O Hf O O Hf Hf O O O O O O O O O O O Hf Hf O O O O O Hf O Hf Hf O Hf Hf O O O Hf O O O O O O O Hf O O O O O O O O O O O Sr O O O Zr Sr O Sr O O Zr Zr O O O Sr Zr O O Zr O Sr O Sr O Zr", "tags": "011100111010010010100100011001100000111000110001110100000111101111111011211212222112122221111221122112222122121211212221211211122221121111121211111111111111111111111111111111", "positions_angstrom": [[3.092, 1.121, 7.86], [0.616, 9.521, 10.944], [5.377, 5.999, 9.978], [6.292, 10.41, 10.739], [2.183, 6.984, 6.068], [3.866, 6.94, 8.109], [1.906, 2.472, 9.554], [10.208, 8.521, 9.964], [5.491, 2.43, 13.241], [9.058, 6.115, 8.778], [4.688, 3.607, 12.582], [5.565, 9.463, 7.701], [1.804, 0.98, 8.825], [10.454, 6.144, 10.832], [3.583, 2.873, 6.046], [0.832, 9.074, 6.707], [8.714, 2.07, 10.895], [8.568, 6.41, 7.267], [1.667, 10.328, 9.952], [7.041, 9.083, 8.263], [3.903, 4.361, 8.343], [9.489, 7.447, 13.006], [1.005, 6.893, 8.38], [4.42, 4.039, 6.828], [9.868, 6.897, 6.378], [6.886, 6.286, 15.125], [8.768, 0.916, 12.083], [9.535, 0.22, 5.699], [8.294, 2.97, 8.328], [8.708, 1.503, 13.554], [6.5, 1.302, 9.846], [8.001, 0.454, 6.232], [0.483, 0.132, 6.434], [3.167, 1.306, 6.254], [6.786, 10.088, 5.494], [8.024, 4.979, 6.645], [0.637, 4.331, 12.972], [3.045, 6.774, 14.835], [6.494, 5.265, 10.894], [7.524, 7.674, 7.509], [7.779, 2.079, 6.053], [0.487, 0.898, 7.88], [6.89, 9.125, 9.856], [7.741, 6.24, 11.415], [7.997, 10.326, 7.761], [5.934, 3.531, 7.035], [3.774, 6.914, 6.465], [7.633, 2.506, 9.777], [2.443, 3.612, 10.578], [1.495, 8.808, 12.094], [7.532, 3.424, 6.977], [1.449, 5.78, 13.153], [3.947, 5.738, 9.216], [5.308, 9.598, 6.104], [4.627, 8.132, 5.753], [0.841, 7.464, 6.856], [4.285, 0.281, 5.687], [7.413, 10.453, 11.948], [3.867, 3.156, 11.245], [1.265, 3.618, 11.682], [7.208, 3.199, 16.914], [4.343, 5.45, 6.0], [10.31, 6.96, 9.47], [3.078, 6.015, 13.429], [6.984, 3.932, 10.183], [0.488, 3.39, 14.209], [2.728, 5.237, 10.206], [3.671, 4.514, 13.478], [2.407, 9.524, 14.485], [1.712, 0.873, 5.622], [9.324, 6.234, 11.979], [4.843, 10.044, 11.326], [4.396, 3.001, 23.03], [7.247, 8.261, 19.587], [0.667, 6.818, 15.856], [9.597, 8.248, 24.984], [1.984, 8.229, 19.755], [10.893, 2.997, 24.612], [2.982, 8.249, 23.511], [5.645, 2.997, 24.614], [7.117, 9.997, 23.222], [7.389, 1.088, 19.58], [5.949, 3.178, 15.874], [9.646, 6.496, 23.026], [9.922, 9.975, 20.95], [9.596, 1.25, 24.984], [10.893, 6.496, 24.612], [10.895, 9.996, 24.613], [8.23, 1.247, 23.508], [2.84, 6.624, 16.819], [3.29, 8.311, 21.344], [4.443, 2.952, 20.924], [8.503, 4.83, 21.43], [9.645, 9.996, 23.027], [4.348, 8.25, 24.987], [7.408, 4.907, 19.705], [3.432, 9.986, 19.244], [4.347, 4.754, 24.988], [2.981, 4.75, 23.512], [4.67, 6.487, 20.84], [5.752, 8.225, 21.101], [1.538, 4.747, 25.034], [4.347, 1.25, 24.987], [9.597, 4.749, 24.985], [1.868, 6.499, 23.223], [8.64, 6.509, 19.422], [9.647, 2.997, 23.026], [6.79, 8.246, 25.032], [11.011, 1.253, 21.042], [7.119, 2.997, 23.223], [7.08, 4.636, 17.712], [5.645, 9.996, 24.613], [1.881, 1.194, 19.425], [8.494, 8.271, 21.334], [6.789, 1.247, 25.035], [7.433, 8.011, 17.56], [1.868, 2.997, 23.225], [1.868, 9.999, 23.224], [8.232, 4.747, 23.509], [8.506, 1.169, 21.361], [2.98, 1.248, 23.512], [9.933, 6.525, 20.971], [0.812, 9.897, 19.439], [8.23, 8.248, 23.509], [4.695, 10.008, 20.858], [0.813, 2.993, 19.267], [5.779, 1.462, 20.799], [4.396, 9.998, 23.028], [5.644, 6.496, 24.612], [7.117, 6.497, 23.222], [4.397, 6.5, 23.028], [6.068, 6.528, 19.298], [5.728, 4.537, 20.778], [1.539, 8.248, 25.036], [8.387, 3.051, 19.576], [3.219, 1.229, 21.268], [9.913, 2.977, 20.907], [3.234, 4.709, 21.314], [3.502, 2.91, 19.094], [1.539, 1.246, 25.036], [0.787, 6.569, 19.4], [6.789, 4.746, 25.034], [6.118, 9.97, 19.374], [4.472, 0.96, 16.6], [10.093, 10.538, 11.699], [1.877, 0.707, 17.446], [8.59, 3.162, 16.117], [4.49, 8.002, 16.891], [7.626, 3.788, 13.956], [3.325, 6.55, 19.377], [9.549, 4.806, 12.713], [2.536, 2.929, 15.795], [1.93, 4.792, 19.608], [0.874, 1.107, 14.981], [0.554, 8.237, 21.277], [9.936, 8.447, 17.365], [5.244, 9.308, 14.01], [10.99, 4.727, 21.114], [0.753, 8.076, 14.264], [3.715, 9.11, 12.882], [3.809, 7.11, 12.471], [8.667, 9.968, 19.3], [2.01, 8.317, 17.65], [6.222, 0.851, 14.876], [3.981, 3.164, 16.87], [2.05, 4.93, 17.627], [10.163, 9.361, 15.13], [3.445, 9.893, 17.099], [4.457, 5.278, 16.874], [10.694, 4.344, 16.342], [5.84, 4.794, 12.288], [7.061, 7.902, 13.426], [6.947, 1.867, 17.81], [6.11, 6.592, 16.858]]}, "run_times": ["melt and quench of 2 cells with the learned potential PET-MAD, 64 runs (174 atoms): 2,868 to 5,263 s each on 4 vCPUs (AMD EPYC, Intel Xeon).", "r²SCAN relaxation, 127 runs (174 atoms): 126 to 1,047 s each on 16 vCPUs (AMD EPYC, Intel Xeon).", "HSE06 single point, 4 runs (174 atoms): 421 to 773 s each on 16 vCPUs (AMD EPYC)."]}